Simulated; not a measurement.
{"formula": "ThRh2", "space_group": "P6_3/mmc", "property": "Seebeck coefficient against doping and temperature", "of": {"carriers": "holes"}, "method": {"name": "Boltzmann equation at a constant relaxation time, on HSE06's bands with spin–orbit coupling, as our own script fitted them to its levels and r²SCAN's", "program": "The DFT code and BoltzTraP2 26.3.1", "known_error": "In our tests on five undoped semimetals at 300 K, it had the wrong sign in two, and missed the measured coefficients by 8 to 79 μV/K, while it gave another, Fe₂VAl, a false gap of about 1 eV. In later tests with the DFT code on ScAs and WSi₂, whose bands overlap by over 1 eV, it had the right signs, and missed their small coefficients by up to 7 μV/K. Our only test on a doped crystal whose bands overlap by over 0.1 eV in r²SCAN was Cu₃SbSe₄, which is really a semiconductor, and there it missed measured coefficients by up to 370 μV/K."}, "notes": ["BoltzTraP2 interpolated the bands from 674 k-points that symmetry leaves distinct, and misses further points near the edges by about 1 meV.", "Each mass is that of one parabolic band with as many holes and the same conductivity or Seebeck coefficient. Those are of the holes alone, and count the undoped crystal's own among them.", "The values without an axis are for grains of all orientations side by side.", "While one sign of carrier conducts, the coefficient depends on how the relaxation time changes with energy, and not on its length. The second set of values has scattering in proportion to the density of states, which in doped crystals missed measurements by more, nearly always falling short, and sometimes had the wrong sign. Among undoped semimetals it had the measured sign in CoSi, NbP, NbAs, TaAs and ScAs, but on r²SCAN's bands not in Fe₂VAl.", "Doping only moves the Fermi level in the static crystal's bands, which is crude at 10²¹ per cm³. Phonon drag and polarons are left out, and whether the crystal can be so doped or so heated isn't calculated."], "caution": "Some of these results are doubtful; see the notes after them.", "structure": {"cell": {"a": 4.704, "c": 5.926}, "sites": [["Th", "2c", "1/3", "2/3", 0.25], ["Rh", "2a", 0, 0, 0], ["Rh", "2d", "1/3", "2/3", 0.75]], "relaxed_in": "r²SCAN", "starting_structure": "a measured one from the Crystallography Open Database"}, "values": {"net_doping_per_cm3": [1e+18, 1e+19, 1e+20, 1e+21], "seebeck_coefficient_microvolt_per_K": {"300 K": [1, 1, 3, 16], "600 K": [9, 9, 11, 26], "900 K": [12, 12, 15, 30]}, "seebeck_coefficient_with_scattering_by_density_of_states_microvolt_per_K": {"300 K": [51, 52, 56, 18], "600 K": [80, 80, 80, 31], "900 K": [78, 78, 76, 31]}, "seebeck_coefficient_by_axis_microvolt_per_K": {"a": {"300 K": [7, 7, 8, 15], "600 K": [18, 18, 19, 23], "900 K": [20, 20, 21, 24]}, "c": {"300 K": [-17, -17, -15, 22], "600 K": [-16, -16, -12, 35], "900 K": [-10, -10, -5, 45]}}, "conductivity_over_relaxation_time_1e18_per_ohm_m_s": {"300 K": [74, 74, 74, 98], "600 K": [79, 79, 79, 100], "900 K": [85, 85, 86, 100]}, "conductivity_over_relaxation_time_by_axis_1e18_per_ohm_m_s": {"a": {"300 K": [84, 84, 85, 110], "600 K": [88, 88, 89, 110], "900 K": [94, 94, 96, 110]}, "c": {"300 K": [55, 55, 54, 66], "600 K": [60, 60, 59, 70], "900 K": [67, 67, 67, 77]}}, "undoped_seebeck_coefficient_microvolt_per_K": {"300 K": 1, "600 K": 9, "900 K": 12}, "undoped_seebeck_coefficient_with_scattering_by_density_of_states_microvolt_per_K": {"300 K": 51, "600 K": 80, "900 K": 78}, "undoped_seebeck_coefficient_by_axis_microvolt_per_K": {"a": {"300 K": 7, "600 K": 18, "900 K": 20}, "c": {"300 K": -17, "600 K": -17, "900 K": -10}}, "undoped_conductivity_over_relaxation_time_1e18_per_ohm_m_s": {"300 K": 74, "600 K": 79, "900 K": 85}, "undoped_conductivity_over_relaxation_time_by_axis_1e18_per_ohm_m_s": {"a": {"300 K": 84, "600 K": 88, "900 K": 94}, "c": {"300 K": 55, "600 K": 60, "900 K": 67}}, "undoped_carriers_of_each_sign_per_cm3": {"300 K": 4.5e+20, "600 K": 5.1e+20, "900 K": 6e+20}, "fermi_level_below_the_valence_band_top_eV": {"300 K": [0.2, 0.2, 0.21, 0.37], "600 K": [0.21, 0.21, 0.22, 0.37], "900 K": [0.23, 0.23, 0.24, 0.38]}, "conductivity_mass_in_electron_masses": {"300 K": [0.25, 0.25, 0.25, 0.29], "600 K": [0.26, 0.26, 0.26, 0.3], "900 K": [0.28, 0.28, 0.28, 0.33]}, "seebeck_mass_in_electron_masses": {"300 K": [0.79, 0.79, 0.78, 0.62], "600 K": [0.76, 0.76, 0.75, 0.6], "900 K": [0.71, 0.71, 0.71, 0.6]}, "highest_power_factor_over_relaxation_time_1e10_W_per_m_K2_s": {"300 K": 2.7, "600 K": 6.5, "900 K": 8.9}, "doping_at_that_power_factor_per_cm3": {"300 K": 9e+20, "600 K": 1e+21, "900 K": 1e+21}, "seebeck_coefficient_at_that_power_factor_microvolt_per_K": {"300 K": 17, "600 K": 26, "900 K": 30}, "overlap_of_these_bands_eV": 0.39}, "ground_state": {"method": "r²SCAN", "program": "dft", "energy_above_hull_meV_per_atom": 16, "magnetic_order": "none"}, "notes_on_the_results": {"notes": ["The bands are r²SCAN's, corrected by a fit to HSE06's own levels at 52 k-points. Near the edges the fit misses a point that is left out of it by about 15 meV, on average.", "The bands have an overlap of 0.39 eV, against an overlap of 0.35 eV in r²SCAN with spin–orbit coupling. A narrow gap or an overlap can change much with the method, and these results with it. HSE06 was made self-consistent on a thin k-mesh, which can widen a narrow gap by about 0.05 eV. HSE06 places f bands only roughly, so these results would be unreliable if the narrow f bands of Th lay near a band edge, which this calculation doesn't tell.", "Within 0.3 eV of their top, the valence bands have maxima at a point near k = (0.29, 0.29, 0) (6 valleys). Here k is in the reciprocal axes of the conventional cell. Valleys with a barrier of under 15 meV between them count as one.", "If the real crystal has a gap, even HSE06 may leave it too narrow or closed, since the structure was relaxed without one, which can move the bonds that set it.", "The undoped crystal's own electrons and holes change the coefficient by 10 μV/K or more up to 10²⁰ per cm³ at 300 K, up to 10²¹ at 600 K and up to 10²¹ at 900 K, and the second set's often at heavier doping and lower temperature too. Those values hang on the overlap, and on giving electrons and holes the same relaxation time.", "The undoped values hang on the overlap, and the coefficient above all on the assumption that electrons and holes have the same relaxation time.", "The highest power factor is sought among the dopings of 10¹⁷ to 10²¹ per cm³ that give the coefficient the carriers' own sign, and leave the Fermi level within 0.5 eV of the overlap. At 600 and 900 K it is still rising at one of those limits. At 300, 600 and 900 K its coefficient is under 100 μV/K in size, so the carriers' own conduction of heat would leave a poor thermoelectric."]}, "run_times": {"this_property": ["r²SCAN+SOC single point with band energies, 11 runs (6 atoms, 567 k-points): from 9 s (bands at 23 k-points) to 26 s (bands at 129 k-points) on 16 vCPUs (AMD EPYC), summing to 2.7 min.", "Gaussian-process model of a hybrid's correction to the bands, 4 runs: 2 s each on 4 vCPUs (Intel Xeon), summing to 8 s.", "HSE06+SOC single point with band energies, 3 runs (6 atoms, 48 k-points, light settings): from 74 s (bands at 13 k-points) to 1.7 min (bands at 18 k-points) on 16 vCPUs (AMD EPYC), summing to 4.4 min.", "BoltzTraP2, band interpolation and Boltzmann transport (6 atoms, 8 bands, 674 irreducible k-points): 47 s on 4 vCPUs (Intel Xeon).", "BoltzTraP2, band interpolation and search for valleys (6 atoms, 8 bands, 674 irreducible k-points): 39 s on 4 vCPUs (Intel Xeon).", "Together these used 2.0 vCPU-hours."]}}